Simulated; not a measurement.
{"formula": "SiO2", "space_group": "C2/c", "property": "lattice thermal conductivity", "of": {"temperature_K": 600}, "method": {"name": "the phonons' Boltzmann equation with three-phonon, four-phonon and isotope scattering, and wave-like tunnelling between branches, on forces from r²SCAN", "program": "The DFT code, phono3py 4.13 and FourPhonon 1.3, with our own scripts for the force constants", "known_error": "In our test of r²SCAN near 300 K on 7 crystals with such strongly damped phonons, it was typically a factor of 1.4 from the measured value, and mostly too low."}, "notes": ["The conductivity is a mean over directions, for the perfect lattice as it is at 0 K, whether or not that survives to this temperature.", "The force constants were fitted to the forces in 78 randomly displaced supercells, with Born charges found by perturbation theory with r²SCAN.", "The strongest bonds set the cubic forces' share, which says little of a loosely held atom.", "The carriers' medians are weighted by the heat that each mode carries, and that of the free path needn't be the product of the other two. These medians follow whichever modes still carry the heat, so more scattering can raise them.", "Branches are counted from the lowest at each wavevector.", "The phonons' mesh has 462 wavevectors, and a listed mode's share of the heat is that of all its equivalent wavevectors together. The modes nearest Γ also stand for the longer waves that the mesh misses, so their shares, and those of the lowest frequencies, depend on the mesh. The four-phonon rates are sampled at random, so the lifetime and share of a mode that is scattered mostly that way can be far off.", "Tunnelling between branches is in the conductivity, and is left out of the shares of the heat and of the medians. Tunnelling isn't calculated again for any figure in grains, with one isotope or without four-phonon scattering.", "The grains' walls are taken to scatter every phonon.", "Wavevectors q are in the reciprocal axes of the conventional cell.", "The remaining notes are on the crystal's structure and ground state.", "The gap in r²SCAN is typically 20 to 30% too narrow, by our tests."], "caution": "Some of these results are doubtful; see the notes after them.", "structure": {"cell": {"a": 13.786, "b": 4.867, "c": 8.708, "beta": 128.84}, "sites": [["Si", "4e", 0, 0.0317, 0.25], ["Si", "8f", 0.1666, 0.2518, 0.1533], ["O", "8f", 0.0638, 0.2249, 0.1853], ["O", "8f", 0.1059, 0.1607, 0.9315], ["O", "8f", 0.2121, 0.4331, 0.6867]], "relaxed_in": "r²SCAN", "starting_structure": "a measured one from the Crystallography Open Database"}, "values": {"conductivity_W_per_m_K": 3.2, "conductivity_by_axis_W_per_m_K": {"a": 3.9, "b": 2.2, "c": 3.7}, "isotopically_pure_conductivity_W_per_m_K": 3.2, "conductivity_in_100_nm_grains_W_per_m_K": 2.9, "lattice_thermal_diffusivity_mm2_per_s": 1.2, "isochoric_heat_capacity_MJ_per_m3_K": 2.72, "heat_carriers": {"median_free_path_nm": 2.5, "median_speed_km_per_s": 3.3, "median_lifetime_ps": 0.85, "percent_of_heat_capacity_that_carries_half_the_heat": 4.2}, "frequency_below_which_heat_is_carried_cm-1": {"50%": 125, "90%": 583}, "percent_of_heat_by_frequency_cm-1": {"0 to 100": 47, "100 to 200": 16, "200 to 300": 10, "300 to 400": 8, "400 to 500": 5, "500 to 600": 5, "600 to 700": 4, "over 700": 5}, "percent_of_heat_by_branch": {"1": 21, "2": 14, "3": 11, "4": 2, "5": 2, "6": 3, "7 to 54": 47}, "modes_that_carry_the_most_heat": [{"branch": 1, "at": "q = (1/3, 0, −1/7)", "equivalent_wavevectors": 2, "frequency_cm-1": 27, "speed_km_per_s": 4.3, "lifetime_ps": 22, "percent_of_heat": 2.9}, {"branch": 1, "at": "q = (1/3, 1/11, −1/7)", "equivalent_wavevectors": 4, "frequency_cm-1": 34, "speed_km_per_s": 3.5, "lifetime_ps": 15, "percent_of_heat": 2.1}, {"branch": 3, "at": "q = (0, 1/11, 0)", "equivalent_wavevectors": 2, "frequency_cm-1": 31, "speed_km_per_s": 4.7, "lifetime_ps": 14, "percent_of_heat": 1.6}, {"branch": 1, "at": "q = (0, 0, 1/7)", "equivalent_wavevectors": 2, "frequency_cm-1": 22, "speed_km_per_s": 3.6, "lifetime_ps": 20, "percent_of_heat": 1.5}, {"branch": 3, "at": "q = (0, 1/11, 1/7)", "equivalent_wavevectors": 4, "frequency_cm-1": 43, "speed_km_per_s": 5.0, "lifetime_ps": 6.1, "percent_of_heat": 1.5}, {"branch": 2, "at": "q = (1/3, 0, −1/7)", "equivalent_wavevectors": 2, "frequency_cm-1": 30, "speed_km_per_s": 3.9, "lifetime_ps": 12, "percent_of_heat": 1.4}, {"branch": 2, "at": "q = (0, 1/11, 0)", "equivalent_wavevectors": 2, "frequency_cm-1": 22, "speed_km_per_s": 3.5, "lifetime_ps": 23, "percent_of_heat": 1.4}, {"branch": 3, "at": "q = (0, 0, 1/7)", "equivalent_wavevectors": 2, "frequency_cm-1": 37, "speed_km_per_s": 5.5, "lifetime_ps": 7.5, "percent_of_heat": 1.4}], "heat_capacity_weighted_anharmonic_linewidth_percent_of_frequency": 4.2, "that_linewidth_without_four_phonon_scattering_percent": 2.5, "cubic_forces_at_classical_thermal_displacements_percent_of_harmonic": 19, "four_phonon_percent_of_heat_carrying_phonons_scattering": 31, "tunnelling_percent_of_conductivity": 26}, "ground_state": {"method": "r²SCAN", "program": "dft", "energy_above_hull_meV_per_atom": 0, "magnetic_order": "none"}, "notes_on_the_results": {"notes": ["The conductivity would be 48% higher without four-phonon scattering, and unchanged in the relaxation-time approximation.", "Our own correction for the longest sound waves, which phono3py's mesh samples poorly, gives 8% of the conductivity.", "At 600 K its phonons are strongly damped. Heat then also shifts their frequencies, which is left out, and can change the value by a third or more.", "A separate calculation of its harmonic spectrum, by frozen waves, found no imaginary mode at its own wavevectors."]}, "run_times": {"this_property": ["Drawing of randomly displaced supercells: 2 s on 4 vCPUs (AMD EPYC).", "r²SCAN single point, 74 runs: from 5 s (54 atoms, 2×2×2 k-mesh) to 14 s (90 atoms, 2×2×2 k-mesh) on 16 vCPUs, summing to 10 min.", "r²SCAN single point, 8 runs: from 10 s (90 atoms, 2 k-points) to 14 s (54 atoms, 6 k-points) on 4 vCPUs (AMD EPYC), summing to 98 s.", "r²SCAN DFPT permittivity and Born charges with their ground state (18 atoms, 45 k-points, 45-point k-mesh for the density and further k-points of its own for the field's response): 10 s on 16 vCPUs (AMD EPYC).", "phono3py and FourPhonon, phonon Boltzmann transport with three-phonon scattering and randomly sampled four-phonon processes, after a fit of force constants to given forces (18 atoms, 462 three-phonon q-points): 8.5 min on 16 vCPUs (Intel Xeon).", "Together these used 5.2 vCPU-hours."]}}